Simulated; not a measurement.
{"series": "On oxides, a metal atom takes 1 tfac", "what_changes": "the surface", "about": "These values are gathered from the members' own records, and the series may have further members that aren't given here. A pair of members is compared in the methods that have both. The methods disagree on it if two put it in opposite orders, each by more than any stated margin, and it's otherwise too close to tell if one is within that margin. Signs are counted likewise. A percentage is null where the mean size is within the margin. Agreement between methods doesn't show that they're right.", "quantities": [{"quantity": "the energy to take up the last ligand from its acid, in eV", "methods_and_checks": ["A model of a step in thermal atomic layer etching. Materials and reagents are varied systematically, so this pair needn't be a known or workable etch. Each value is the energy of its equation's right side less the left, so a large positive one is a very unfavourable step. What isn't in square brackets is a gas. Each gas is the one written molecule, though some would condense or form dimers, as those of Al and Ga do strongly. Plane-wave PAW DFT, with no zero-point terms. Learned potentials proposed the structures, r²SCAN+rVV10 converged them, and any other method is a single point on those. RPBE has no dispersion term, so can put a state that dispersion binds, as it does a large adsorbed molecule, far too high. This sort missed our check against whether acetylacetone etches oxide powders continuously, a little or not at all, which tests only an order. Over 9 cases, the energy of an atom's whole removal from one flat face in r²SCAN+rVV10 put 7 of 20 like pairs (35%) in the measured order, where the mark was 75% and chance gives 50%. So these energies alone don't tell which oxides an acid etches. No other acid was tested. Split afterwards, 4 of 6 pairs of one valence were right, but only 3 of the other 14. The likely reason is that these energies lack the entropy of the gas that is used up, and so favour a metal that takes more ligands. With two or more ligands on the atom, one search alone can miss a far lower form. "], "members": [{"member": "amorphous SiO₂ with 1.4 free OH per nm²", "note": "[surface] + Htfac → [Si with 1 tfac, 1 H]. tfac is trifluoroacetylacetonate. The reacting Si is in a strained three-membered ring, so it's probably more reactive than most of a silica surface. The whole face can rebuild to a lower form. Its own record lists a doubt.", "r²SCAN+rVV10": -2.35, "HSE06-D3(BJ)": -2.3, "rev-vdW-DF2": -1.97, "RPBE": -0.6, "ωB97M-V": -2.31}, {"member": "bare CaO(100)", "note": "[surface] + Htfac → [Ca with 1 tfac, 1 H]. tfac is trifluoroacetylacetonate.", "r²SCAN+rVV10": -2.65, "HSE06-D3(BJ)": -2.7, "rev-vdW-DF2": -2.25, "RPBE": -1.15, "ωB97M-V": -2.7}, {"member": "bare Cu₂O(111)", "note": "[surface] + Htfac → [Cu with 1 tfac, 1 H]. tfac is trifluoroacetylacetonate. Its own record lists a doubt.", "r²SCAN+rVV10": -1.58, "HSE06-D3(BJ)": -1.47, "rev-vdW-DF2": -1.1, "RPBE": 0.09}, {"member": "bare MgO(100)", "note": "[surface] + Htfac → [Mg with 1 tfac, 1 H]. tfac is trifluoroacetylacetonate.", "r²SCAN+rVV10": -1.79, "HSE06-D3(BJ)": -1.82, "rev-vdW-DF2": -1.35, "RPBE": -0.05, "ωB97M-V": -1.81}, {"member": "bare NiO(100)", "note": "[surface] + Htfac → [Ni with 1 tfac, 1 H]. tfac is trifluoroacetylacetonate. HSE06-D3(BJ) is less sure here.", "r²SCAN+rVV10": -1.71, "HSE06-D3(BJ)": -1.42, "rev-vdW-DF2": -1.1, "RPBE": 0.7, "ωB97M-V": -1.7}, {"member": "bare amorphous HfO₂", "note": "[surface] + Htfac → [Hf with 1 tfac, 1 H]. tfac is trifluoroacetylacetonate. Its own record lists a doubt.", "r²SCAN+rVV10": -3.31, "HSE06-D3(BJ)": -3.29, "rev-vdW-DF2": -2.83, "RPBE": -1.54, "ωB97M-V": -3.45}, {"member": "bare anatase TiO₂(101)", "note": "[surface] + Htfac → [Ti with 1 tfac, 1 H]. With 1 tfac, 1 of the surface's own O has changed site. That state's energy includes this, on which the methods can differ much. tfac is trifluoroacetylacetonate.", "r²SCAN+rVV10": -1.49, "HSE06-D3(BJ)": -1.36, "rev-vdW-DF2": -1.1, "RPBE": 0.3, "ωB97M-V": -1.55}, {"member": "bare bixbyite In₂O₃(111)", "note": "[surface] + Htfac → [In with 1 tfac, 1 H]. tfac is trifluoroacetylacetonate. By a learned potential, the surface with 1 tfac on its In atom and 1 H on its O atoms is metastable by about 0.6 eV.", "r²SCAN+rVV10": -2.37, "HSE06-D3(BJ)": -2.21, "rev-vdW-DF2": -1.68, "RPBE": -0.15, "ωB97M-V": -2.53}, {"member": "bare bixbyite Y₂O₃(111)", "note": "[surface] + Htfac → [Y with 1 tfac, 1 H]. tfac is trifluoroacetylacetonate. By a learned potential, the surface with 1 tfac on its Y atom and 1 H on its O atoms is metastable by about 0.3 eV.", "r²SCAN+rVV10": -3.46, "HSE06-D3(BJ)": -3.34, "rev-vdW-DF2": -2.95, "RPBE": -1.52, "ωB97M-V": -3.69}, {"member": "bare hexagonal La₂O₃(0001)", "note": "[surface] + Htfac → [La with 1 tfac, 1 H]. tfac is trifluoroacetylacetonate.", "r²SCAN+rVV10": -2.12, "HSE06-D3(BJ)": -2.2, "rev-vdW-DF2": -1.75, "RPBE": -0.64, "ωB97M-V": -2.2}, {"member": "bare monoclinic HfO₂(-111)", "note": "[surface] + Htfac → [Hf with 1 tfac, 1 H]. tfac is trifluoroacetylacetonate.", "r²SCAN+rVV10": -3.02, "HSE06-D3(BJ)": -2.91, "rev-vdW-DF2": -2.48, "RPBE": -0.81, "ωB97M-V": -3.19}, {"member": "bare monoclinic ZrO₂(-111)", "note": "[surface] + Htfac → [Zr with 1 tfac, 1 H]. tfac is trifluoroacetylacetonate.", "r²SCAN+rVV10": -2.8, "HSE06-D3(BJ)": -2.75, "rev-vdW-DF2": -2.34, "RPBE": -0.86, "ωB97M-V": -2.99}, {"member": "bare rutile SnO₂(110)", "note": "[surface] + Htfac → [Sn with 1 tfac, 1 H]. tfac is trifluoroacetylacetonate. Its own record lists a doubt.", "r²SCAN+rVV10": -3.19, "HSE06-D3(BJ)": -3.07, "rev-vdW-DF2": -2.48, "RPBE": -0.94, "ωB97M-V": -3.41}, {"member": "bare rutile TiO₂(110)", "note": "[surface] + Htfac → [Ti with 1 tfac, 1 H]. tfac is trifluoroacetylacetonate. Its own record lists a doubt.", "r²SCAN+rVV10": -2.2, "HSE06-D3(BJ)": -2.19, "rev-vdW-DF2": -1.76, "RPBE": -0.12, "ωB97M-V": -2.32}, {"member": "bare wurtzite ZnO(10-10)", "note": "[surface] + Htfac → [Zn with 1 tfac, 1 H]. tfac is trifluoroacetylacetonate.", "r²SCAN+rVV10": -2.49, "HSE06-D3(BJ)": -2.36, "rev-vdW-DF2": -2.06, "RPBE": -0.97, "ωB97M-V": -2.6}, {"member": "bare β-Ga₂O₃(010)", "note": "[surface] + Htfac → [Ga with 1 tfac, 1 H]. With 1 tfac, 1 of the surface's own O has changed site. That state's energy includes this, on which the methods can differ much. tfac is trifluoroacetylacetonate. By a learned potential, the surface with 1 tfac on its Ga atom and 1 H on its O atoms is metastable by about 0.3 eV. The whole face can rebuild to a lower form.", "r²SCAN+rVV10": -3.62, "HSE06-D3(BJ)": -3.57, "rev-vdW-DF2": -3.06, "RPBE": -1.94, "ωB97M-V": -3.76}], "agreement": {"margin": 0.03, "all methods but RPBE": {"on_each_member's_sign": {"agree": 16, "disagree": 0}, "on_each_pair's_order": {"agree": 111, "disagree": 4, "too_close_to_tell": 5}}, "all methods": {"on_each_member's_sign": {"agree": 13, "disagree": 3}, "on_each_pair's_order": {"agree": 102, "disagree": 13, "too_close_to_tell": 5}}, "HSE06-D3(BJ) against r²SCAN+rVV10": {"on_each_member's_sign": {"agree": 16, "disagree": 0}, "on_each_pair's_order": {"agree": 115, "disagree": 1, "too_close_to_tell": 4}, "mean_difference": 0.0744, "mean_absolute_difference_as_percent_of_the_mean_size": 3.8, "mean_absolute_difference_in_changes_between_members_as_percent_of_their_mean_size": 12.8}, "rev-vdW-DF2 against r²SCAN+rVV10": {"on_each_member's_sign": {"agree": 16, "disagree": 0}, "on_each_pair's_order": {"agree": 112, "disagree": 2, "too_close_to_tell": 6}, "mean_difference": 0.493, "mean_absolute_difference_as_percent_of_the_mean_size": 19.7, "mean_absolute_difference_in_changes_between_members_as_percent_of_their_mean_size": 14.7}, "ωB97M-V against r²SCAN+rVV10": {"on_each_member's_sign": {"agree": 15, "disagree": 0}, "on_each_pair's_order": {"agree": 103, "disagree": 0, "too_close_to_tell": 2}, "mean_difference": -0.109, "mean_absolute_difference_as_percent_of_the_mean_size": 4.5, "mean_absolute_difference_in_changes_between_members_as_percent_of_their_mean_size": 12.3}, "RPBE against r²SCAN+rVV10": {"on_each_member's_sign": {"agree": 13, "disagree": 3}, "on_each_pair's_order": {"agree": 105, "disagree": 11, "too_close_to_tell": 4}, "mean_difference": 1.87, "mean_absolute_difference_as_percent_of_the_mean_size": 74.6, "mean_absolute_difference_in_changes_between_members_as_percent_of_their_mean_size": 41.9}}}]}